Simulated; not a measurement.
{"reaction": "Rh(C5Me5)(chd) → Rh(chd) + C5Me5", "what": "Loss of C5Me5 from (1,3-cyclohexadiene)(pentamethylcyclopentadienyl)rhodium as a radical, in the gas", "ligands": {"C5Me5": "pentamethylcyclopentadienyl", "chd": "1,3-cyclohexadiene"}, "about": "Each species is calculated as one uncharged molecule in vacuum, in its lowest form found, whatever its form in a real solid, liquid or vapour. Molecules are chosen to fill series, and some have never been made.", "series": ["Loss of X from Rh(chd)X as a radical, in the gas"], "method": {"program": "The DFT code, in Gaussian basis sets, with all electrons and scalar relativity (X2C).", "structures": "Shapes, conformers and spins were searched with the learned potential OrbMol-v2. The lowest few of each spin were then relaxed in PBE0-D3(BJ), which also gave the harmonic vibrations. That used x2c-TZVPPall on C and H, and the energies' basis on other atoms.", "energies": "Single points on those structures, each with a search for lower electronic states, in x2c-TZVPPall (quadruple zeta from K on) with added diffuse functions, and with no counterpoise correction. Open shells are unrestricted, and so is a singlet where that lowers it. Each species has the spin that is lowest in ωB97M-V, which is the main method. ωB97M(2) is a double hybrid. Its second-order term can fail badly for a partly filled d shell, above all in the first row.", "CCSD(T)": "On restricted Hartree–Fock orbitals, in x2c-TZVPPall, plus MP2's change on going to x2c-QZVPPall with added diffuse functions. Hf to Hg instead have cc-pwCVTZ-PP and cc-pwCVQZ-PP, with core potentials. The valence is correlated, with any shells just under it, and the rest is frozen. It isn't extrapolated to a complete basis.", "thermal_terms": "An ideal gas at 1 bar, of rigid rotors with PBE0-D3(BJ)'s unscaled harmonic vibrations. The entropy of modes under about 100 cm⁻¹ is damped by Grimme's formula. Only one conformer counts, so entropies and free energies of floppy molecules are rough. All the methods share these terms, and the spin–orbit shift.", "charges_and_bond_orders": "Intrinsic charges and spin populations come from the DFT code's own form of intrinsic atomic orbitals, and bond orders are Wiberg–Mayer indices in similar orbitals.", "spin_orbit_coupling": "Its shift is that of self-consistent two-component PBE0, in a triple-zeta basis with spin–orbit core potentials on heavy atoms. A light degenerate radical has its first-order lowering instead, and a free F, Cl or Br atom has its hydride's shift plus that lowering (an atom's from the DFT code's built-in PBE atom)."}, "check_against_measurements": "This reaction counts as unchecked, as the check had too few cases like it. On 30 measured transition metals' bond enthalpies (nearly all to F, Cl or methyl, and none of them to Zr or Hf), ωB97M-V is off by a mean of 18 kJ/mol (4.8%), and passes the marks that were set beforehand.", "check_of_the_search": "Of 139 random reactions that were searched again, with 2.5 times the effort and other random starts, 0 of 263 species and 2 of 32 saddles came out over 4 kJ/mol lower. The largest fall in a barrier was 41 kJ/mol (13%). The reaction enthalpies moved by a mean of 0.1 kJ/mol (0.04%). That leaves out 1 whose repeat hadn't ended.", "doubts": ["Some of these results are doubtful; see the notes after them."], "products_less_reactants": {"enthalpy_at_298_K_kJ_per_mol": {"ωB97M-V": 427.3, "PBE0-D3(BJ)": 426.7, "r²SCAN-D4": 429.2, "ωB97M(2)": 488.3, "CCSD(T)": 474.5}, "agreement": "The 5 values agree on its sign. They span 62 kJ/mol, or 14% of ωB97M-V's.", "its_parts_kJ_per_mol": {"ωB97M-V electronic energy": 442.2, "spin–orbit shift": -0.5, "PBE0-D3(BJ) zero-point energy": -18.4, "heating to 298 K": 4.0}, "PBE0-D3(BJ)_entropy_at_298_K_J_per_mol_K": 221, "ωB97M-V_Gibbs_energy_at_1_bar_kJ_per_mol": {"298 K": 361, "500 K": 317, "700 K": 273}, "D3(BJ)_dispersion's_part_of_PBE0's_value_kJ_per_mol": 33.5}, "the_broken_bond_in_PBE0-D3(BJ)": {"ligand": "C5Me5", "binds": "by 5 of its 5 possible donor atoms", "distances_Å": {"Rh–C": [2.191, 2.191, 2.205, 2.208, 2.258]}, "sum_of_those_bonds'_orders": 1.14, "ligand's_intrinsic_charge_e": -0.3, "ligand's_Bader_charge_e": -0.19, "electronic_energy_to_part_the_unrelaxed_fragments_kJ_per_mol": 481, "their_relaxation_afterwards_kJ_per_mol": {"the rest": -18, "the ligand": -21}}, "ceilings_on_the_rate": {"method": "A rough ceiling, as no path was searched: the equilibrium constant, times the rate at which the two products would rejoin if every collision of hard spheres 5 Å across did so, and at most kT/h. A barrier to rejoining, a change of spin or the need to line up makes the real rate lower, perhaps by powers of ten. It's the forward rate alone, in the high-pressure limit, so a small molecule at a reactor's pressure can be far slower, and a surface far faster. The rates aren't checked against measurements, and an error of 10 kJ/mol changes one 8-fold at 300 °C. The methods share their entropies, whose error can be tenfold too, and isn't in the spread.", "200 °C": {"log10_of_the_rate_per_s": {"ωB97M-V": -26.0, "PBE0-D3(BJ)": -25.9, "r²SCAN-D4": -26.2, "ωB97M(2)": -32.7, "CCSD(T)": -31.2}, "spread_across_methods_in_powers_of_ten": 6.8, "in_ωB97M-V": {"set_by": "the products' parting", "ΔH_kJ_per_mol": 427, "log10_of_the_prefactor_of_exp(−ΔH/RT)_per_s": 21.1}}, "300 °C": {"log10_of_the_rate_per_s": {"ωB97M-V": -17.8, "PBE0-D3(BJ)": -17.8, "r²SCAN-D4": -18.0, "ωB97M(2)": -23.4, "CCSD(T)": -22.1}, "spread_across_methods_in_powers_of_ten": 5.6, "in_ωB97M-V": {"set_by": "the products' parting", "ΔH_kJ_per_mol": 426, "log10_of_the_prefactor_of_exp(−ΔH/RT)_per_s": 21.0}}, "400 °C": {"log10_of_the_rate_per_s": {"ωB97M-V": -12.1, "PBE0-D3(BJ)": -12.0, "r²SCAN-D4": -12.2, "ωB97M(2)": -16.8, "CCSD(T)": -15.8}, "spread_across_methods_in_powers_of_ten": 4.8, "in_ωB97M-V": {"set_by": "the products' parting", "ΔH_kJ_per_mol": 425, "log10_of_the_prefactor_of_exp(−ΔH/RT)_per_s": 20.9}}}, "species": [{"species": "Rh(C5Me5)(chd)", "name": "(1,3-cyclohexadiene)(pentamethylcyclopentadienyl)rhodium", "formula": "C16H23Rh", "spin": "singlet", "spins_tried": ["singlet", "triplet"], "starts_relaxed": {"by the learned potential": 54, "by DFT, until clearly higher": 3}, "in_PBE0-D3(BJ)": {"bonds_to_the_centre": [{"ligand": "C5Me5", "count": 1, "binds": "by 5 of its 5 possible donor atoms", "distances_Å": {"Rh–C": [2.191, 2.191, 2.205, 2.208, 2.258]}, "sum_of_those_bonds'_orders": 1.14, "ligand's_intrinsic_charge_e": -0.3}, {"ligand": "chd", "count": 1, "binds": "by 4 of its 4 possible donor atoms", "distances_Å": {"Rh–C": [2.093, 2.094, 2.127, 2.128]}, "sum_of_those_bonds'_orders": 1.77, "ligand's_intrinsic_charge_e": -0.39}], "angles_degrees": {"C5Me5–Rh–chd": [177]}, "centre's_charge_e": {"intrinsic": 0.69, "Bader": 0.47}, "dipole_moment_D": 1.39, "highest_filled_level_eV": -5.11, "orbital_gap_eV": 4.8, "zero_point_energy_kJ_per_mol": 912.3, "entropy_at_298_K_J_per_mol_K": 571, "strongest_harmonic_infrared_bands_[cm⁻¹,km/mol]": [[3019, 160], [3036, 234], [3081, 35], [3106, 43], [3137, 119]], "atoms_Å": "Rh 0.000 0.000 0.000; C -0.731 -2.787 1.637; C 0.157 -1.598 1.511; C 1.369 -1.544 0.736; C 1.939 -2.662 -0.065; C 1.960 -0.270 0.942; C 3.264 0.196 0.395; C 1.117 0.467 1.847; C 1.412 1.825 2.385; C 0.031 -0.372 2.227; C -1.035 -0.037 3.211; H -0.782 -3.346 0.702; H -0.368 -3.473 2.410; H -1.748 -2.499 1.905; H 1.154 -3.282 -0.499; H 2.567 -3.310 0.556; H 2.555 -2.291 -0.884; H 3.486 -0.277 -0.561; H 3.268 1.275 0.238; H 4.084 -0.040 1.081; H 1.908 2.448 1.641; H 2.069 1.771 3.259; H 0.500 2.339 2.691; H -1.970 -0.546 2.976; H -0.745 -0.336 4.224; H -1.237 1.034 3.231; C -0.177 -0.327 -2.990; C 0.483 1.038 -2.787; C 0.157 1.579 -1.417; C -1.166 1.494 -0.890; C -1.780 0.225 -1.079; C -0.956 -0.720 -1.759; H -0.838 -0.318 -3.866; H 0.579 -1.091 -3.188; H 1.568 0.957 -2.885; H 0.160 1.749 -3.559; H 0.734 2.450 -1.115; H -1.627 2.267 -0.288; H -2.735 -0.020 -0.630; H -1.298 -1.752 -1.740"}}, {"species": "Rh(chd)", "name": "(1,3-cyclohexadiene)rhodium", "formula": "C6H8Rh", "spin": "doublet", "⟨S²⟩_in_ωB97M-V": 0.755, "spins_tried": ["doublet", "quartet"], "starts_relaxed": {"by the learned potential": 46, "by DFT, until clearly higher": 4}, "in_PBE0-D3(BJ)": {"bonds_to_the_centre": [{"ligand": "chd", "count": 1, "binds": "by 4 of its 4 possible donor atoms", "distances_Å": {"Rh–C": [2.072, 2.079, 2.203, 2.205]}, "sum_of_those_bonds'_orders": 1.9, "ligand's_intrinsic_charge_e": -0.29}], "centre's_charge_e": {"intrinsic": 0.29, "Bader": 0.18}, "centre's_intrinsic_spin_population": 0.74, "dipole_moment_D": 0.77, "highest_filled_level_eV": -4.25, "orbital_gap_eV": 2.66, "zero_point_energy_kJ_per_mol": 323.4, "entropy_at_298_K_J_per_mol_K": 352, "strongest_harmonic_infrared_bands_[cm⁻¹,km/mol]": [[531, 41], [774, 55], [3003, 23], [3021, 85], [3080, 32]], "atoms_Å": "Rh 0.000 0.000 0.000; C 2.684 0.021 -1.193; C 1.985 1.259 -1.789; C 0.889 1.800 -0.906; C 0.988 1.754 0.490; C 1.677 0.617 1.064; C 2.171 -0.345 0.176; H 3.765 0.197 -1.134; H 2.563 -0.839 -1.857; H 2.721 2.053 -1.966; H 1.568 1.022 -2.771; H 0.268 2.577 -1.341; H 0.483 2.468 1.130; H 1.688 0.470 2.138; H 2.562 -1.265 0.599"}}, {"species": "C5Me5", "name": "pentamethylcyclopentadienyl radical", "formula": "C10H15", "smiles": "C[C]1C(C)=C(C)C(C)=C1C", "spin": "doublet", "⟨S²⟩_in_ωB97M-V": 0.767}], "notes_on_the_results": {"doubts": ["ωB97M-V's reaction energy is 47 kJ/mol below CCSD(T)'s 489 (both electronic), so the main value is unsure.", "The reaction energy by ωB97M(2) lies 59 kJ/mol outside the range of ωB97M-V, PBE0-D3(BJ) and r²SCAN-D4. Either side may be wrong, as where one determinant describes a species badly.", "In PBE0-D3(BJ), Rh(chd) keeps 1 stray imaginary mode, of up to 51i cm⁻¹, which pushing the atoms that way didn't remove."]}, "run_times": ["search over shapes, conformers and spins, with the learned potential OrbMol-v2, 3 runs (15 to 40 atoms): 55 to 345 s each on 4 vCPUs (AMD EPYC).", "PBE0-D3(BJ) relaxations and vibrations, in the DFT code (40 atoms): 626 s on 16 vCPUs (AMD EPYC).", "single points in four functionals, with PBE0's charges and bond orders, in the DFT code (40 atoms): 489 s on 16 vCPUs (AMD EPYC).", "PBE0-D3(BJ) relaxations and vibrations, in the DFT code, 2 runs (15 to 25 atoms): 180 to 590 s each on 8 vCPUs (AMD EPYC).", "single points in four functionals, with PBE0's charges and bond orders, in the DFT code, 2 runs (15 to 25 atoms): 133 to 250 s each on 8 vCPUs (AMD EPYC).", "PBE0 single points without and with spin–orbit coupling, in the DFT code (40 atoms): 42 s on 16 vCPUs (AMD EPYC).", "CCSD(T) in a triple-zeta basis, and MP2 in a quadruple-zeta one, in the DFT code, 2 runs (25 to 40 atoms): 71 to 275 s each on one H200.", "PBE0 single points without and with spin–orbit coupling, in the DFT code (15 atoms): 97 s on 4 vCPUs (AMD EPYC).", "CCSD(T) in a triple-zeta basis, and MP2 in a quadruple-zeta one, in the DFT code, in which at least one calculation stopped for want of memory (15 atoms): 327 s on 16 vCPUs (AMD EPYC).", "CCSD(T) in a triple-zeta basis, and MP2 in a quadruple-zeta one, in the DFT code (15 atoms): 685 s on 32 vCPUs (AMD EPYC).", "PBE0 single points without and with spin–orbit coupling, in the DFT code (25 atoms): 63 s on 8 vCPUs (AMD EPYC).", "PBE0-D3(BJ) single points of the two unrelaxed fragments, in the DFT code (15 atoms): 14 s on 16 vCPUs (AMD EPYC)."]}